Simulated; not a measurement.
{"formula": "Ca2Sb2O2Se3", "space_group": "C2/m", "property": "phonon spectrum", "method": {"name": "harmonic phonons by finite displacements in r²SCAN", "program": "Our DFT code for the forces and phonopy 4.13 for the interpolation, with our own scripts for the force constants and sums", "known_error": "In our tests of r²SCAN, 11 of 136 crystals with a measured structure had an imaginary mode, and in 7 crystals whose lowest mode was at 20i to 73i cm⁻¹, VASP's lay within 9 cm⁻¹ of it."}, "notes": ["The force constants are from frozen waves at 6 distinct wavevectors, on a superlattice that is at least 7 Å across.", "The LO–TO splitting is from Born charges and ε∞ found by perturbation theory in our DFT code with r²SCAN.", "The optical frequencies at Γ are without the shift of the longitudinal modes.", "The zone's boundary is listed only where a wave doubles the cell.", "The dispersion's lines are in the reciprocal axes of the conventional cell, and run from Γ up to the wave that doubles the primitive cell. A point with * is interpolated, which is least sure for the lowest branches, and can make a real mode imaginary. At ζ = 0 the longitudinal modes have their shift for that direction. On a superlattice under 10 Å across, a low mode with * can be off by half or more, as one was in our test of HfVGe.", "A negative frequency is an imaginary one.", "Wavevectors q are in the reciprocal axes of the conventional cell.", "The values leave out spin–orbit coupling."], "caution": "Some of these results are doubtful; see the notes after them.", "structure": {"cell": {"a": 12.988, "b": 3.924, "c": 9.194, "beta": 122.1}, "sites": [["Ca", "4i", 0.1129, 0, 0.4014], ["Sb", "4i", 0.305, 0, 0.8567], ["O", "4i", 0.3133, 0, 0.648], ["Se", "2a", 0, 0, 0], ["Se", "4i", 0.3758, 0, 0.3034]], "relaxed_in": "r²SCAN", "starting_structure": "a calculated one, made by putting other elements into a structure from the Materials Project or the Crystallography Open Database and relaxing it with the learned potential PET-OMat"}, "values": {"has_imaginary_modes": true, "most_imaginary_frequency_cm-1": -65, "most_imaginary_at": "q = (1, 0, 1/2)", "highest_frequency_cm-1": 621, "optical_frequencies_at_gamma_cm-1": [35, 60, 67, 86, 91, 96, 109, 113, 121, 123, 140, 143, 156, 158, 159, 198, 220, 227, 328, 335, 341, 360, 559, 607], "highest_longitudinal_frequency_at_gamma_cm-1": 617, "frequencies_at_zone_boundary_cm-1": {"q = (1, 0, 1/2)": [-65, 36, 47, 58, 68, 71, 74, 91, 104, 108, 109, 111, 119, 138, 150, 155, 159, 167, 213, 221, 237, 338, 343, 351, 361, 579, 611], "q = (0, 0, 1/2)": [-58, 43, 48, 50, 52, 73, 92, 92, 105, 107, 115, 119, 134, 140, 151, 156, 162, 176, 197, 224, 234, 324, 343, 358, 358, 581, 612], "q = (1, 0, 0)": [-2, 36, 51, 52, 59, 84, 89, 93, 96, 109, 113, 115, 118, 127, 139, 154, 158, 177, 187, 237, 238, 332, 345, 359, 369, 580, 608], "q = (1/2, 1/2, 0)": [27, 61, 64, 71, 76, 89, 93, 97, 106, 107, 121, 134, 141, 148, 154, 155, 155, 171, 193, 244, 248, 312, 314, 380, 386, 569, 570], "q = (1/2, 1/2, 1/2)": [42, 47, 70, 81, 88, 92, 96, 96, 101, 112, 115, 122, 141, 144, 153, 155, 158, 173, 191, 239, 248, 308, 317, 378, 387, 571, 574]}, "dispersion_cm-1": {"(ζ, 0, 0)": {"ζ = 0": [0, 0, 0, 35, 67, 74, 86, 91, 96, 112, 113, 121, 140, 140, 156, 158, 159, 189, 198, 220, 227, 328, 341, 357, 360, 559, 607], "ζ = 1/2*": [-51, 16, 34, 59, 63, 70, 81, 89, 109, 111, 115, 116, 122, 139, 141, 156, 165, 187, 198, 222, 238, 330, 343, 359, 364, 565, 608], "ζ = 1": [-2, 36, 51, 52, 59, 84, 89, 93, 96, 109, 113, 115, 118, 127, 139, 154, 158, 177, 187, 237, 238, 332, 345, 359, 369, 580, 608]}, "(0, ζ, 0)": {"ζ = 0": [0, 0, 0, 60, 67, 86, 91, 96, 109, 112, 121, 123, 140, 143, 156, 158, 159, 179, 198, 220, 227, 328, 335, 360, 372, 559, 607], "ζ = 1/2*": [38, 40, 67, 84, 88, 89, 92, 100, 102, 111, 114, 120, 143, 145, 151, 153, 162, 168, 199, 241, 248, 312, 314, 379, 388, 568, 571], "ζ = 1": [-2, 36, 51, 52, 59, 84, 89, 93, 96, 109, 113, 115, 118, 127, 139, 154, 158, 177, 187, 237, 238, 332, 345, 359, 369, 580, 608]}, "(0, 0, ζ)": {"ζ = 0": [0, 0, 0, 35, 67, 72, 86, 91, 96, 113, 117, 121, 134, 140, 156, 158, 159, 177, 198, 227, 232, 328, 341, 350, 360, 585, 607], "ζ = 1/4*": [-38, 27, 27, 42, 62, 70, 89, 90, 102, 114, 116, 118, 134, 140, 154, 157, 161, 176, 197, 225, 234, 326, 342, 354, 359, 583, 609], "ζ = 1/2": [-58, 43, 48, 50, 52, 73, 92, 92, 105, 107, 115, 119, 134, 140, 151, 156, 162, 176, 197, 224, 234, 324, 343, 358, 358, 581, 612]}}, "density_of_states": {"bin_width_cm-1": 40, "percent_of_modes": [3, 14, 24, 19, 10, 7, 1, 3, 5, 6, 0, 0, 0, 0, 6, 1], "percent_imaginary": 0.5}, "mean_frequency_cm-1": null, "zero_point_energy_meV_per_atom": null, "vibrational_entropy_J_per_K_mol_atoms": null, "isochoric_heat_capacity_J_per_K_mol_atoms": null}, "ground_state": {"method": "r²SCAN", "program": "our DFT code", "energy_above_hull_meV_per_atom": 4, "magnetic_order": "none"}, "notes_on_the_results": {"notes": ["There are imaginary modes at 3 of the 6 wavevectors that were calculated. The lowest calculated mode is 65i cm⁻¹ at q = (1, 0, 1/2). It has 91% of its kinetic energy on Se, and moves the atoms mostly along b. Se moves furthest. So the crystal would distort at 0 K, unless zero-point motion prevents it. Heat can make such a structure stable, which harmonic phonons can't show.", "The sums over the modes don't count as values, since they need every mode to be real. With every imaginary mode, which is 0.5% of all, taken as a real one of the same size, the sums over the zone give a mean frequency of 191 cm⁻¹, a zero-point energy of 35.5 meV per atom, and at 298 K an entropy of 34.5 and a heat capacity of 22.7 J/(K·mol of atoms). The lowest gap in the spectrum runs from 249 to 308 cm⁻¹.", "The remaining notes are on the crystal's structure and ground state.", "In r²SCAN, a gap as narrow as this crystal's is often half the real one, or less."]}, "run_times": {"this_property": ["Our DFT code, r²SCAN single point, 81 runs: from 14 s (9 atoms, 336 k-points) to 48 s (18 atoms, 168 k-points) on 16 vCPUs (AMD EPYC), summing to 43 min.", "Our DFT code, r²SCAN DFPT permittivity and Born charges with their ground state (9 atoms, 120 k-points, further k-points of its own for the field's response): 66 s on 16 vCPUs (AMD EPYC).", "phonopy, phonon spectrum and thermal properties from given force constants (9 atoms): 4 s on 4 vCPUs (AMD EPYC).", "phonopy, phonon density of states from given force constants (9 atoms): 2 s on 4 vCPUs (AMD EPYC).", "phonopy, phonon dispersion from given force constants (9 atoms): 2 s on 4 vCPUs (AMD EPYC).", "Together these used 12 vCPU-hours."]}}